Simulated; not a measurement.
{"step": "Nb(CH3)3Cl2* + H* → Nb(CH3)3Cl* + HCl*", "face": "NbSi₂(10-12)", "about": "Part of a network of reactions for the thermal atomic layer deposition of NbSi2 on itself. The slab was cut from the crystal at rev-vdW-DF2's lattice (a = 4.810, c = 6.607 Å), and is 7.6 Å thick, with its lowest 52% of atoms held and Si outermost. In rev-vdW-DF2 it had the lowest surface energy, by only 1 to 3%, of 24 endings of 6 low-index faces that aren't polar, each in its smallest cell, at chemical potentials midway between those of the film's equilibria with its two neighbouring solids. In rev-vdW-DF2's tests of this slab with Cl, CO and an adatom, a finer k-mesh than the energies' moved an energy of adsorption by up to 0.006 eV (0.5%), a wider cell (where the site was the same) by 0.01 eV (1.0%), and more held layers by 0.03 eV (2.5%), where the percentages are of those energies' mean size.", "method": "Plane-wave PAW DFT in our DFT code. rev-vdW-DF2 made the structures and vibrations, from starts that learned potentials proposed, and r²SCAN+rVV10, optB88-vdW and RPBE are single points on those structures. optB88-vdW is close kin to rev-vdW-DF2, so their agreement shows little, and RPBE has no dispersion, so it binds large fragments too weakly. A star marks what is adsorbed. Each fragment is alone in its cell on a clean face, where a film that grows is crowded and rough. Energies are electronic, with no zero-point energy unless they say so. The slab is Nb27Si60, with its lowest 45 atoms held, in a cell of 1.53 nm² by 25 Å, with a dipole correction. Its k-mesh is 2×2 shifted for structures and 3×3 shifted for energies, which are extrapolated from a Gaussian smearing of 0.2 eV. Each energy had a search for lower electronic states. rev-vdW-DF2's also tested for a magnet, and the other methods have spin only where it found one. Wavenumbers are with the slab held still, so by the reduced mass the stretch of a bond to one of its atoms is too low, by up to about half where that atom is much the lighter. Reactants and products are each at their lowest found, and apart, from runs that aren't among those timed here. For a metal complex that any cycle doses, a whole silane, H2, O2, O3 and N2O, that is only among the forms in which it lands from the gas. Atoms count as bonded within 1.22 times the sum of their covalent radii plus 0.1 Å, and hollows of different stacking aren't told apart.", "search": "The learned potential PET-MAD began 18 scans and 40 guesses with the bonds half made, and refined the lowest, which it also tried at 24 other places. Another learned potential climbed from 32 copies of the lowest tops. DFT tried 3 of the lowest paths, and a lower one may exist. Moves between sites and conformers are taken to be faster than the step. One calculator jumped between all these structures, which is the likely cause of any warning on its trajectory's energy.", "known_errors": ["Against 15 barriers of small molecules on Ru, Rh, Ir and NiAl, derived from measurements (three are those of functionals that match molecular beams, one of them RPBE), the mean absolute error was 0.41 eV (46% of the mean size) in rev-vdW-DF2, 0.50 (55%) in r²SCAN+rVV10, 0.35 (39%) in optB88-vdW and 0.16 (18%) in RPBE. On average rev-vdW-DF2 put the 7 from the gas 0.56 eV (77%) too low, the 5 splittings on the surface 0.29 eV (31%) too low and the 3 recombinations 0.28 eV (22%) too high. In rev-vdW-DF2, 29 differences between them of over 0.2 eV (0.87 on average) were 58% off, and 86% had the right sign. So rev-vdW-DF2 missed our pass mark (0.2 eV and 25%, with differences under 50% off and 85% right in sign). RPBE met it. Trends between faces are barely tested. No measured case had a halogen, a precursor or a large ligand, or was on Mo or a silicide.", "In all 26 whole reactions that were checked against tabulated enthalpies (of metal halides, carbonyls and RuO₄), all four methods put the way from the gaseous precursor to the film too far uphill, by a mean 1.6 to 1.9 eV a molecule (47% to 57% of the mean size). Their spread doesn't show this error, and how it's shared among the steps is unknown.", "A random 162 steps were searched again on PET-MAD alone, about three times as hard and from another seed. In rev-vdW-DF2 its top was over 0.1 eV lower (about 14% of a typical barrier) in 24, and that much higher in 11. Only 10 of the lower ones were converged saddles that lead to the products, and those were at most 0.5 eV lower.", "As a test of the program alone, VASP made r²SCAN+rVV10 single points on the same structures for 1099 steps of smaller fragments without spin. Its barriers differed from our DFT code's by a mean 0.004 eV (0.6% of their mean size), and by at most 0.03."], "outcome": "The top is a saddle that was converged on DFT's forces, with a negative curvature along its mode. DFT relaxations from its two sides gave the structures before and after it. Those could stop at 0.05 eV/Å, so either may be a shelf and no true minimum.", "reaction_energy_eV": {"rev-vdW-DF2": 1.06, "r²SCAN+rVV10": 1.06, "optB88-vdW": 1.16, "RPBE": 0.43, "range": "0.73 eV, 79% of their mean size (0.10 eV without RPBE)", "signs": "agree"}, "in_rev-vdW-DF2": {"apart": {"Nb(CH3)3Cl2*": "Nb to 3 Nb and 3 Si; C to 1 Si; C to 1 Nb; H to 1 Nb; Cl to 1 Nb (×2)", "H*": "H to 1 Nb and 1 Si", "Nb(CH3)3Cl*": "Nb to 2 Nb and 5 Si; C to 1 Nb and 1 Si; H to 1 Nb (×2); C to 1 Nb; Cl to 1 Si", "HCl*": "no bond to the slab"}, "along_the_path": {"before": {"eV_against_the_top_on_the_structures_mesh": -1.25, "parting_Nb1–Cl15_Å": 2.48, "forming_Cl15–H16_Å": 2.51, "bonded": "Nb to 3 Nb and 3 Si; C to 1 Si; C to 1 Nb; H to 1 Nb; Cl to 1 Nb (×2); H to 1 Nb and 1 Si"}, "top": {"eV_against_the_top_on_the_structures_mesh": 0.0, "parting_Nb1–Cl15_Å": 3.69, "forming_Cl15–H16_Å": 1.41, "bonded": "Nb to 3 Nb and 3 Si; C to 1 Si; C to 1 Nb; H to 1 Nb; Cl to 1 Nb"}, "after": {"eV_against_the_top_on_the_structures_mesh": -0.18, "parting_Nb1–Cl15_Å": 5.0, "forming_Cl15–H16_Å": 1.32, "bonded": "Nb to 3 Nb and 3 Si; C to 1 Si; C to 1 Nb; H to 1 Nb; Cl to 1 Nb"}}, "at_the_top": {"bonds_to_the_slab_Å": {"Nb1–Si(s)": [2.48, 2.49, 2.99], "Nb1–Nb(s)": [3.21, 3.23, 3.25], "C6–Si(s)": [1.96], "C10–Nb(s)": [2.56], "H13–Nb(s)": [2.1], "Cl14–Nb(s)": [2.54]}, "own_bonds_Å": {"Nb1–C2": 2.23, "Nb1–C6": 2.75, "Nb1–C10": 2.25, "C10–H13": 1.15, "Nb1–Cl14": 2.58, "Cl15–H16": 1.41}, "bader_charge_e": -0.92, "bader_charges_e": {"Nb1": 1.37, "C2": -0.39, "C6": -0.66, "C10": -0.5, "Cl14": -0.61, "Cl15": -0.41}, "work_function_eV": {"clean": 4.98, "with_it": 4.91}, "d_band_centre_of_the_bonded_atoms_when_clean_eV": 0.62, "largest_move_of_a_slab_atom_Å": 0.51, "wavenumbers_cm-1": "73i 45 87 100 106 124 133 149 183 190 199 210 240 256 265 310 366 386 428 448 456 481 549 586 605 656 680 700 730 1145 1214 1244 1285 1358 1372 1380 1388 1393 1410 2408 2880 2922 2952 2968 2997 3017 3020 3030", "structure_Å": "Nb1 0.00 0.00 1.09; C2 0.11 -0.30 3.30; H3 -0.85 -0.34 3.83; H4 0.58 -1.30 3.39; H5 0.76 0.43 3.80; C6 -2.14 1.64 1.64; H7 -2.08 2.71 1.86; H8 -3.18 1.28 1.67; H9 -1.61 1.11 2.45; C10 0.89 2.01 1.57; H11 1.79 1.81 2.17; H12 0.12 2.44 2.22; H13 1.18 2.95 0.98; Cl14 -2.14 -1.40 1.49; Cl15 3.40 -0.42 2.46; H16 3.73 -1.35 1.45; Si(s) 0.31 -0.23 -1.87; Nb(s) -2.05 -1.33 -1.06; Nb(s) 1.13 2.21 -0.98; Nb(s) 2.58 -0.65 -0.70; Si(s) -1.53 1.46 -0.22; Si(s) 0.50 -2.21 0.07"}}, "run_times": ["a search for a fragment's poses with the learned potential PET-MAD (102 atoms): 1,352 s on 16 vCPUs (AMD EPYC).", "a search for a step's saddles with the learned potential PET-MAD (103 atoms): 1,813 s on 16 vCPUs (Intel Xeon).", "rev-vdW-DF2 search for a saddle and its ends in our DFT code, with the learned potential PET-MAD choosing the steps, 2 runs (103 atoms): 801 to 3,194 s each on 16 vCPUs (AMD EPYC, Intel Xeon).", "rev-vdW-DF2 relaxation of a slab in our DFT code (87 atoms): 33 s on 16 vCPUs (AMD EPYC).", "rev-vdW-DF2 single point on a slab in our DFT code, with a search for lower electronic states, 3 runs (87 to 103 atoms): 16 to 231 s each on 16 vCPUs (AMD EPYC).", "r²SCAN+rVV10 single point on a slab in our DFT code, with a search for lower electronic states, 2 runs (87 to 103 atoms): 89 to 279 s each on 16 vCPUs (AMD EPYC, Intel Xeon).", "optB88-vdW single point on a slab in our DFT code, with a search for lower electronic states, 2 runs (87 to 103 atoms): 48 to 91 s each on 16 vCPUs (AMD EPYC, Intel Xeon).", "RPBE single point on a slab in our DFT code, with a search for lower electronic states, 2 runs (87 to 103 atoms): 24 to 58 s each on 16 vCPUs (AMD EPYC).", "searches for saddles and their ends with a learned potential, and not DFT (103 atoms): 14 s on one shared H100.", "rev-vdW-DF2 force constants of an adsorbate by finite differences in our DFT code, 3 runs (103 atoms): 510 to 541 s each on 16 vCPUs (AMD EPYC)."]}